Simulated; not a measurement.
{"material": "amorphous SiO₂/largely crystalline HfO₂ with an oxide layer of 75% Sr and 25% Nd", "family": "dipole layers between amorphous silica and largely crystalline hafnia", "design": {"dopant": "Nd", "codopant": "Sr", "share": 75}, "added_cations_1e14_per_cm2": {"Nd": 1.81, "Sr": 5.44}, "method": "Learned potentials made this structure. NEP89 quenched the two films, and PET-MAD relaxed them, and then, with every mass set to 25 u, melted the middle of the stack at 5000 K, held it at 3200 K for 4.5 ps, cooled it to 1400 K in 9 ps and then to 100 K, and relaxed it. r²SCAN in our DFT code at 500 eV (PAW, Γ point, dipole correction) then relaxed it for up to 12 steps, towards 0.12 eV/Å. Atoms tagged 0 stayed where the potentials put them, and those tagged 2 moved as one body. The undoped stacks' and crystalline oxides' values were calculated beforehand in our DFT code, with the same PAW files. A threshold shift is the vacuum step of a blank, which is the same stack with a layer of HfO₂, less this stack's. The learned potential is poor for open 4f shells, so it melted La in place of Nd, and only the DFT relaxation tells the two apart. There Nd is trivalent, with its 4f electrons held in the core, so their levels are left out of the gap.", "check_against_measurements": "This method missed its check: for six elements, differences between mean shifts were 0.32 V off, where 0.25 was allowed and predicting no change gives 0.44. That supports a large change's direction, and not its size. The other quantities are unchecked. No measured shift was compared for Nd. Measured with Sr alone, in other stacks: the most negative of five caps of unknown dose (Kirsch et al., Applied Physics Letters, 2008), whose shifts were 0.25 to 0.6 V in size (Sivasubramani et al., VLSI Symposium 2007).", "limits": "There is no silicon channel, gate metal or fixed charge, and the layer was put at the interface by hand. The potentials have no explicit long-range electrostatics. PET-MAD's energies favour large dipoles more than r²SCAN's do, so it probably exaggerates differences between layers. The slab's free faces can set its gap. The melt's height is fixed by an assumed volume for each oxide, which the added thickness mostly repeats.", "note": "This is one small glass. Its step scatters from glass to glass by 0.6 to 1.2 V, depending on the layer, so only the mean of many is a prediction. A state's shares are as our DFT code divides it among the atoms, and another division would give other shares.", "caution": "Some of these results are doubtful; see the notes after them.", "zero_of_the_shifts": "The blank only adds HfO₂ to HfO₂, which should shift nothing, yet its vacuum step lies 0.26 ± 0.05 V from that of the stack with no layer, for an unknown cause. So the zero of these shifts is unsure by about that much, and those from the blank were mostly more negative than the measured ones.", "threshold_shift_of_all_cells_V": {"mean": -0.955, "standard_error": 0.083, "cells": 128, "mean_from_the_stack_with_no_layer": -0.69}, "r2SCAN": {"vacuum_step_hafnia_less_silica_eV": 0.789, "slab_gap_eV": 3.301, "highest_filled_state_shares": {"O": 0.95, "Si": 0.0, "Hf": 0.05, "Sr": 0.0, "Nd": 0.0}, "lowest_empty_state_shares": {"O": 0.68, "Si": 0.26, "Hf": 0.0, "Sr": 0.05, "Nd": 0.01}, "threshold_shift_V": -2.374, "largest_force_left_eV_per_angstrom": 0.106, "dopants": {"Nd": {"effective_coordination_number": 5.36, "oxygen_bond_angstrom": 2.353, "share_of_its_oxygens_on_Si": 0.2, "share_of_its_oxygens_on_Hf": 0.7}, "Sr": {"effective_coordination_number": 5.42, "oxygen_bond_angstrom": 2.513, "share_of_its_oxygens_on_Si": 0.41, "share_of_its_oxygens_on_Hf": 0.62}}, "Si_O_Si_bridges": 44, "oxygens_on_one_Si": 8, "O_O_bonds": 0}, "structure_from_the_learned_potentials": {"cell_angstrom": [10.5, 10.5, 29.0], "elements": "O O Si O O O O Si O O O Si O O O Si O Si Si O O O O O O O Si O Si Si O O O Si O O Si O Si O Si O O O O Si O O Si O Si O O O O Si O O Si O O Si Si O O Si Si O Si Si O O O Hf O Hf O Hf Hf Hf Hf Hf O O O O O Hf O O O O O O O Hf O Hf O Hf O Hf O O Hf O Hf O Hf O O O Hf O O O O Hf O O O O O Hf O Hf Hf O O O Hf O Hf O O O O Hf O Hf O O O O Sr O O O O Nd Sr O Sr O Sr Nd Sr O O Sr O", "tags": "01110110011110011111010011011001010100000110011000001100011110110000110111122212122222121112121122212221112212111122212212121121121111112222212111111111111111111", "positions_angstrom": [[8.967, 6.445, 8.181], [1.538, 9.202, 11.906], [2.38, 5.256, 12.91], [4.661, 6.978, 9.721], [9.405, 0.626, 8.068], [1.033, 7.754, 16.513], [9.36, 4.83, 10.348], [9.169, 3.607, 6.312], [5.308, 5.463, 5.354], [6.281, 3.85, 13.162], [7.82, 8.965, 12.326], [8.121, 7.462, 11.847], [2.952, 6.381, 11.785], [7.286, 8.563, 7.945], [1.901, 3.538, 7.594], [1.986, 10.302, 10.87], [8.387, 0.135, 10.376], [2.07, 4.122, 9.078], [9.682, 10.413, 9.478], [2.648, 9.468, 9.595], [4.008, 9.13, 7.434], [3.65, 4.684, 9.136], [6.119, 5.39, 7.786], [0.86, 5.498, 8.855], [4.924, 7.939, 12.365], [8.127, 1.044, 12.8], [3.455, 10.267, 8.43], [8.97, 4.344, 12.867], [4.531, 6.734, 11.355], [6.698, 5.622, 6.234], [3.082, 10.198, 5.272], [0.538, 0.416, 10.281], [2.336, 0.606, 7.606], [7.513, 0.025, 11.777], [7.866, 4.524, 5.887], [0.911, 4.898, 12.201], [9.377, 0.523, 6.44], [7.292, 7.122, 5.879], [1.704, 3.716, 5.992], [3.676, 7.601, 5.138], [1.979, 0.696, 6.011], [3.227, 0.778, 11.258], [7.365, 6.357, 12.766], [3.804, 6.419, 7.318], [4.608, 0.813, 8.952], [4.994, 3.9, 12.146], [5.948, 0.228, 11.257], [8.884, 2.026, 5.988], [8.414, 7.812, 8.856], [9.402, 3.874, 7.898], [4.685, 5.792, 8.51], [0.396, 0.261, 5.863], [1.657, 3.236, 10.269], [3.522, 4.058, 12.87], [2.661, 4.949, 5.429], [9.754, 5.168, 8.802], [0.123, 4.007, 5.63], [9.712, 6.881, 11.856], [7.506, 4.868, 13.51], [5.296, 5.315, 11.426], [7.719, 7.415, 10.267], [7.172, 8.71, 6.311], [9.885, 5.222, 11.832], [5.016, 2.663, 11.095], [8.358, 9.813, 5.942], [4.127, 9.036, 5.817], [3.829, 6.07, 5.736], [2.122, 2.226, 5.435], [4.796, 8.434, 14.022], [4.737, 1.125, 10.635], [5.762, 9.239, 5.645], [9.754, 8.76, 9.176], [2.585, 7.336, 18.84], [7.665, 7.301, 15.441], [0.22, 2.517, 16.401], [3.881, 9.434, 22.327], [0.379, 5.553, 23.807], [2.128, 1.598, 23.43], [5.874, 0.303, 16.121], [7.376, 4.19, 22.337], [5.756, 5.714, 19.627], [2.129, 6.85, 23.435], [9.119, 5.601, 21.855], [7.381, 7.998, 23.861], [9.117, 0.35, 21.844], [0.379, 7.996, 23.857], [3.832, 9.744, 20.22], [0.378, 4.187, 22.332], [7.382, 9.87, 20.09], [0.48, 0.203, 14.496], [7.41, 9.179, 16.222], [5.632, 8.32, 22.046], [7.324, 4.458, 20.129], [2.128, 5.6, 21.851], [9.412, 7.431, 14.607], [0.911, 8.41, 18.371], [7.376, 2.745, 23.859], [7.378, 9.436, 22.327], [9.125, 3.074, 22.043], [9.059, 5.62, 19.708], [9.128, 8.32, 22.043], [0.378, 9.435, 22.328], [7.373, 0.303, 23.801], [0.135, 6.839, 19.458], [7.225, 8.391, 18.357], [0.516, 9.601, 20.221], [9.124, 1.6, 23.429], [5.627, 3.074, 22.045], [2.213, 0.627, 19.726], [5.63, 5.602, 21.853], [2.294, 2.243, 18.285], [5.515, 7.28, 18.4], [0.331, 3.015, 18.372], [3.924, 1.744, 20.054], [3.88, 0.3, 23.8], [2.13, 3.071, 22.04], [0.379, 2.744, 23.852], [9.356, 0.273, 19.72], [5.626, 0.351, 21.841], [3.879, 7.995, 23.857], [9.054, 1.644, 18.303], [2.129, 8.321, 22.043], [4.511, 1.754, 16.638], [5.63, 6.849, 23.44], [1.818, 10.172, 17.958], [4.26, 2.939, 18.425], [5.627, 1.596, 23.43], [5.747, 9.925, 17.969], [3.864, 4.671, 20.078], [0.371, 0.303, 23.8], [5.484, 0.382, 19.761], [6.033, 2.055, 18.812], [1.958, 5.65, 19.649], [8.117, 6.848, 17.27], [7.56, 7.009, 19.858], [0.338, 4.364, 20.229], [7.376, 5.554, 23.817], [9.128, 6.851, 23.439], [3.876, 2.743, 23.859], [3.879, 4.187, 22.334], [2.126, 0.348, 21.847], [1.734, 4.752, 17.904], [3.879, 5.553, 23.809], [5.32, 4.623, 17.938], [7.399, 3.434, 17.287], [7.686, 5.114, 15.07], [3.296, 8.376, 14.589], [2.031, 5.788, 14.353], [9.398, 4.497, 18.069], [0.992, 8.416, 14.203], [3.683, 6.789, 16.681], [7.372, 1.469, 15.857], [1.412, 7.438, 10.16], [9.335, 9.351, 18.23], [0.054, 5.495, 16.12], [9.329, 0.408, 16.236], [2.242, 1.179, 16.071], [5.655, 7.333, 14.871], [5.333, 9.941, 14.35], [10.297, 1.781, 12.738], [0.429, 1.627, 19.942]]}, "structure_after_r2SCAN": {"cell_angstrom": [10.5, 10.5, 29.0], "elements": "O O Si O O O O Si O O O Si O O O Si O Si Si O O O O O O O Si O Si Si O O O Si O O Si O Si O Si O O O O Si O O Si O Si O O O O Si O O Si O O Si Si O O Si Si O Si Si O O O Hf O Hf O Hf Hf Hf Hf Hf O O O O O Hf O O O O O O O Hf O Hf O Hf O Hf O O Hf O Hf O Hf O O O Hf O O O O Hf O O O O O Hf O Hf Hf O O O Hf O Hf O O O O Hf O Hf O O O O Sr O O O O Nd Sr O Sr O Sr Nd Sr O O Sr O", "tags": "01110110011110011111010011011001010100000110011000001100011110110000110111122212122222121112121122212221112212111122212212121121121111112222212111111111111111111", "positions_angstrom": [[8.967, 6.445, 8.181], [1.511, 9.173, 11.832], [2.36, 5.258, 12.814], [4.662, 6.999, 9.655], [9.405, 0.626, 8.068], [0.913, 7.828, 16.237], [9.335, 4.786, 10.319], [9.169, 3.607, 6.312], [5.308, 5.463, 5.354], [6.246, 3.866, 13.095], [7.79, 8.988, 12.308], [8.145, 7.495, 11.838], [2.914, 6.344, 11.656], [7.286, 8.563, 7.945], [1.901, 3.538, 7.594], [1.965, 10.315, 10.852], [8.36, 0.088, 10.332], [2.066, 4.132, 9.078], [9.677, 10.405, 9.475], [2.638, 9.481, 9.577], [4.008, 9.13, 7.434], [3.646, 4.681, 9.111], [6.119, 5.39, 7.786], [0.86, 5.498, 8.855], [4.852, 7.996, 12.201], [8.143, 1.091, 12.714], [3.455, 10.267, 8.43], [8.928, 4.386, 12.828], [4.496, 6.74, 11.273], [6.698, 5.622, 6.234], [3.082, 10.198, 5.272], [0.535, 0.427, 10.238], [2.336, 0.606, 7.606], [7.503, 0.041, 11.747], [7.866, 4.524, 5.887], [0.868, 4.856, 12.18], [9.377, 0.523, 6.44], [7.292, 7.122, 5.879], [1.704, 3.716, 5.992], [3.676, 7.601, 5.138], [1.979, 0.696, 6.011], [3.214, 0.776, 11.249], [7.31, 6.353, 12.62], [3.804, 6.419, 7.318], [4.608, 0.813, 8.952], [4.962, 3.906, 12.085], [5.944, 0.239, 11.224], [8.884, 2.026, 5.988], [8.414, 7.812, 8.856], [9.402, 3.874, 7.898], [4.685, 5.792, 8.51], [0.396, 0.261, 5.863], [1.649, 3.241, 10.26], [3.488, 4.049, 12.801], [2.661, 4.949, 5.429], [9.754, 5.168, 8.802], [0.123, 4.007, 5.63], [9.726, 6.884, 11.727], [7.449, 4.91, 13.428], [5.25, 5.315, 11.346], [7.717, 7.456, 10.256], [7.172, 8.71, 6.311], [9.859, 5.232, 11.786], [4.997, 2.667, 11.043], [8.358, 9.813, 5.942], [4.127, 9.036, 5.817], [3.829, 6.07, 5.736], [2.122, 2.226, 5.435], [4.729, 8.537, 13.83], [4.726, 1.121, 10.628], [5.762, 9.239, 5.645], [9.767, 8.757, 9.133], [2.565, 7.475, 18.502], [7.633, 7.443, 15.213], [0.156, 2.673, 15.969], [3.856, 9.601, 21.95], [0.355, 5.72, 23.43], [2.104, 1.765, 23.053], [5.845, 0.473, 15.801], [7.352, 4.357, 21.96], [5.726, 5.882, 19.271], [2.105, 7.017, 23.058], [9.095, 5.768, 21.478], [7.357, 8.165, 23.484], [9.092, 0.517, 21.466], [0.354, 8.163, 23.48], [3.805, 9.915, 19.826], [0.354, 4.354, 21.955], [7.358, 10.052, 19.722], [0.41, 0.218, 14.325], [7.404, 9.344, 15.885], [5.607, 8.487, 21.669], [7.295, 4.631, 19.713], [2.103, 5.766, 21.474], [9.319, 7.489, 14.241], [0.895, 8.553, 18.065], [7.352, 2.912, 23.482], [7.354, 9.603, 21.95], [9.101, 3.241, 21.666], [9.027, 5.813, 19.336], [9.103, 8.487, 21.666], [0.353, 9.602, 21.951], [7.349, 0.47, 23.424], [0.123, 7.013, 19.176], [7.198, 8.574, 18.071], [0.496, 9.776, 19.846], [9.1, 1.766, 23.052], [5.602, 3.24, 21.668], [2.187, 0.786, 19.36], [5.606, 5.769, 21.476], [2.247, 2.386, 17.885], [5.515, 7.441, 18.022], [0.301, 3.166, 18.009], [3.865, 1.926, 19.692], [3.856, 0.467, 23.423], [2.106, 3.238, 21.663], [0.354, 2.91, 23.475], [9.337, 0.451, 19.372], [5.601, 0.518, 21.464], [3.855, 8.162, 23.48], [9.03, 1.823, 17.95], [2.104, 8.488, 21.666], [4.476, 1.914, 16.273], [5.606, 7.016, 23.062], [1.809, 10.299, 17.593], [4.196, 3.124, 18.068], [5.602, 1.763, 23.053], [5.742, 10.104, 17.627], [3.835, 4.82, 19.707], [0.346, 0.47, 23.423], [5.436, 0.572, 19.409], [5.967, 2.249, 18.462], [1.923, 5.795, 19.307], [8.186, 7.036, 17.019], [7.513, 7.197, 19.556], [0.303, 4.51, 19.841], [7.351, 5.72, 23.44], [9.103, 7.018, 23.062], [3.851, 2.91, 23.482], [3.854, 4.354, 21.957], [2.101, 0.515, 21.47], [1.723, 4.894, 17.552], [3.854, 5.72, 23.432], [5.244, 4.809, 17.562], [7.363, 3.586, 17.007], [7.62, 5.22, 14.967], [3.23, 8.482, 14.388], [2.053, 5.862, 14.231], [9.382, 4.654, 17.718], [0.934, 8.518, 14.075], [3.639, 6.806, 16.383], [7.339, 1.635, 15.544], [1.384, 7.472, 10.106], [9.32, 9.548, 17.872], [-0.013, 5.588, 15.799], [9.242, 0.537, 15.988], [2.219, 1.287, 15.73], [5.616, 7.447, 14.657], [5.273, 10.054, 14.061], [10.245, 1.996, 12.852], [0.406, 1.798, 19.576]]}, "notes_on_the_results": {"known_limit": "Where our DFT code holds a lanthanide's 4f shell in the core, it uses pslibrary's PAW files with an added f projector. That projector was set by agreement with VASP, so a repeat in VASP isn't wholly independent. "}, "run_times": ["melt and quench of 2 cells with the learned potential PET-MAD, 64 runs (161 atoms): 1,930 to 5,712 s each on 4 vCPUs (AMD EPYC, Intel Xeon).", "r²SCAN relaxation in our DFT code, 128 runs (161 atoms): 146 to 1,354 s each on 16 vCPUs (AMD EPYC, Intel Xeon).", "HSE06 single point in our DFT code, 4 runs (161 atoms): 535 to 1,103 s each on 16 vCPUs (AMD EPYC, Intel Xeon)."]}